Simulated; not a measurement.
{"formula": "Y3CrAl3Sn2", "space_group": "P-62m", "property": "magnetic ground state among collinear orders", "method": {"name": "r²SCAN", "program": "dft", "known_error": "On metals of V to Ni other than oxides and halides in our tests, it told rightly whether a magnet has a net moment or is an antiferromagnet in 82 of 96, made strong magnets' net moments 14% too large on average, and gave moments to 13 of 22 that have no magnetic order. Its competing phases and elements may have used any of our builds. Put on one zero, their energies agreed within 0.13 meV per atom in nine of ten, but about one magnetic run in fifty ended in another state."}, "notes": ["The moments are spins alone, and a site's is that within a sphere whose radius is about 0.4 of its atom's shortest bond.", "The values with spin–orbit coupling rest on a further run, with no atom moved and the spins started along c. All the others leave it out.", "r²SCAN puts the magnetic metals Cr, Fe and Co too low in energy beside many of their compounds, so one that has been made can seem unstable, most of all where that element is among its competing phases.", "Plain r²SCAN's moments in the antiferromagnetic metals that we tested were about right where the measured ones are large, but 1 to 2 μB too high where those are about 2 μB or less. Plain r²SCAN also gives moments, small or large, to many metals that have no magnetic order."], "caution": "Some of these results are doubtful; see the notes after them.", "structure": {"cell": {"a": 7.252, "c": 4.399}, "sites": [["Y", "3f", 0.4002, 0, 0], ["Cr", "1a", 0, 0, 0], ["Al", "3g", 0.7744, 0, 0.5], ["Sn", "2d", "1/3", "2/3", 0.5]], "relaxed_in": "r²SCAN", "starting_structure": "a calculated one from the Alexandria database"}, "values": {"magnetic_order": "antiferromagnetic", "kind_of_order_is_decided_in_this_method": true, "net_moment_μB_per_formula_unit": 0.0, "site_moments_μB": {"Cr": [3.23, -3.23]}, "with_spin_orbit": {"sizes_of_spin_moments_μB": {"Cr": 3.23}}, "without_it_on_the_same_k_points": {"sizes_of_spin_moments_μB": {"Cr": 3.23}}, "list_of_orders": [{"order": "the ground state's order (spins opposed in all of the Cr–Cr pairs at 4.40 Å and none at 7.24 Å)", "energy_meV_per_magnetic_atom": -63}, {"order": "spins opposed in all of the Cr–Cr pairs at 4.40 Å and 2/3 at 7.24 Å", "energy_meV_per_magnetic_atom": -15.5}, {"order": "spins opposed in none of the Cr–Cr pairs at 4.40 Å and 2/3 at 7.24 Å", "energy_meV_per_magnetic_atom": -13.3}, {"order": "parallel spins", "energy_meV_per_magnetic_atom": 0}]}, "ground_state": {"method": "r²SCAN", "program": "dft", "energy_above_hull_meV_per_atom": 55}, "notes_on_the_results": {"notes": ["By their coarse meshes of k-points, the list's energies can be several meV off.", "Spins are opposed in all of the Cr–Cr pairs at 4.40 Å. The spins form alternating (001) layers, 4.4 Å apart.", "This is the lowest state found from four collinear starts. The list's distances and energies, per Cr, are from rougher runs with fewer k-points, on the structure relaxed from parallel spins. With the two compared states relaxed and with the full k-points, this state lies 62 meV per Cr below parallel spins."]}}